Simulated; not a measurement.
{"formula": "Ni4Zn", "space_group": "I4/m", "property": "optical response and colour of a metal", "method": {"name": "r²SCAN", "program": "dft", "known_error": "In our tests on 21 metals, its reflectance near 633 nm missed the measured one by 4 percentage points in the median, but by 19 to 28 in copper, TiN and AuAl₂, and in an earlier test by 38 in VN."}, "notes": ["The spectrum is that of independent particles, without local fields or spin–orbit coupling. The free electrons' damping isn't calculated, but taken as 0.1 eV. The transitions between bands are smeared by 0.1 eV, and their lifetimes, which would smooth peaks and dips, are left out.", "A reflectance is a flat surface's at normal incidence, and the colour is that of its mirror reflection in daylight. They and ε are means over polarisations. The film is free-standing and has that mean ε, and the sunlight is AM1.5G. The sphere is far smaller than the wavelength, and a value for a range is a mean over photon energy.", "These are the figures of the magnetic order that is given, and can change much with that order. The plasma energy and colour can be far off if the moments are false.", "The lowest plasmon is taken as the first energy at which ε₁ rises through zero with an ε₂ under 2, or under 5 if that zero is sharp. The strongest peak of energy loss can lie far higher. Over 8 eV ε₁ often grazes zero, so the plasmon can be many eV wide, and another zero could have counted. Its energy hasn't been tested against measurement.", "The remaining notes are on the crystal's structure and ground state.", "r²SCAN can give a metal moments that are too large, or that the real one lacks, and can choose the wrong order."], "values": {"unscreened_plasma_energy_of_free_electrons_eV": 5.69, "polarisation_of_plasmon_and_onset": "none, as they are those of the mean ε", "lowest_plasmon_eV": 11.2, "interband_onset_eV": null, "reflectance_percent": {"450 nm": 62, "550 nm": 67, "633 nm": 67, "650 nm": 68}, "permittivity_at_633_nm": {"ε1": -12, "ε2": 20}, "interband_ε2": {"0.5 eV": 68, "0.75 eV": 58, "1 eV": 46, "1.25 eV": 39, "1.5 eV": 27, "2 eV": 19, "3 eV": 9.5, "5 eV": 7.3}, "plasmonic_quality_−ε1/ε2_at_633_nm": 0.6, "colour_CIELAB": {"L*": 85, "a*": -1, "b*": 4, "C*": 4}, "sunlight_absorbed_by_an_opaque_piece_percent": 29, "daylight_through_a_10_nm_film_percent": 23, "width_of_hyperbolic_range_eV": 0.0, "absorption_of_a_small_sphere_in_water_um2_per_um3": {"400 to 700 nm": 17, "700 to 1350 nm": 3.5}, "mean_interband_ε2_from_800_to_2500_nm": 47}, "structure": {"cell": {"a": 5.567, "c": 3.522}, "sites": [["Ni", "8h", 0.1964, 0.4008, 0], ["Zn", "2a", 0, 0, 0]], "relaxed_in": "r²SCAN", "starting_structure": "a calculated one from the Alexandria database"}, "ground_state": {"method": "r²SCAN", "program": "dft", "energy_above_hull_meV_per_atom": 19, "magnetic_order": "ferromagnetic"}, "notes_on_the_results": {"notes": ["The free electrons' plasma energy is 5.69 eV (5.6 across c and 5.8 along c). The mean ε₁ first rises through zero at 4.47 eV, but with an ε₂ of 5.9 that is too damped to count as a plasmon. The lowest zero that is sharp, or has little loss, is the plasmon at 11.20 eV.", "Up to 8 eV, the mean ε₂ of the transitions between bands has a local peak of 8.2 at 5.4 eV. It is already over 1 at 0.3 eV, the lowest energy that is looked at, so no onset is given. A clear window, in which it stays under 1 just above the plasmon, is looked for only where the plasmon lies under 5 eV.", "At 633 nm, depending on the polarisation, it reflects 66% across c and 69% along c, a contrast of 2 points by the unrounded values.", "Between 0.5 and 5 eV, a small sphere of it in water absorbs with its most prominent peak at 4.06 eV, where its cross-section for each volume is 71 μm² per μm³ and ε is −1.6 + 5.0i for the polarisation that absorbs most. The sphere's plasmon needs ε₁ near −3.5 and a small ε₂.", "From 4.32 eV to 4.59 eV, ε₁ is negative for one polarisation and positive for another, and that is the widest of several such stretches. But to count as hyperbolic it has to be larger in size than ε₂ in both, and no such range is 0.05 eV wide. Within that stretch it comes nearest at 4.41 eV, where ε is −0.49 + 5.8i across c and 0.46 + 5.6i along c."]}, "run_times": {"this_property": ["r²SCAN single point with independent-particle optics (5 atoms, 2,048 k-points, 1,024-point k-mesh for the optics, 85 bands, k·p interpolation between the k-points, spin-polarised): 7.8 min on 4 vCPUs (AMD EPYC)."]}}